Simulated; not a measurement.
{"formula": "V4MnAl", "space_group": "C2/m", "property": "plasma frequency and Fermi velocity", "method": {"name": "r²SCAN", "program": "The DFT code and BoltzTraP2 26.3.1", "known_error": "In our tests on 28 metals, its plasma frequencies missed the measured ones by 13% in the median and were mostly too high, most of all in the magnets Fe and FeSn, at 1.7 and 2.6 times the measured."}, "notes": ["BoltzTraP2 interpolated the bands from 1009 irreducible k-points. The sums over the Fermi surface are at 300 K, without spin–orbit coupling. The plasma frequency is Drude's, unscreened. All electrons are taken to have one mean free path λ, which isn't calculated. Correlations that make electrons heavier are left out.", "These are the figures of the magnetic order that is given, and can change much with that order.", "The remaining notes are on the crystal's structure and ground state.", "r²SCAN can give a metal moments that are too large, or that the real one lacks, and can choose the wrong order."], "structure": {"cell": {"a": 8.988, "b": 4.211, "c": 5.214, "beta": 124.98}, "sites": [["V", "4i", 0.3212, 0, 0.1526], ["V", "4i", 0.3396, 0, 0.658], ["Mn", "2a", 0, 0, 0], ["Al", "2c", 0, 0, 0.5]], "relaxed_in": "r²SCAN", "starting_structure": "a calculated one from the Alexandria database"}, "values": {"plasma_frequency_eV": 2.16, "rms_fermi_velocity_1e5_m_per_s": 1.73, "resistivity_times_mean_free_path_1e-16_ohm_m2": 20.0, "lowest_plasma_frequency_eV": 1.75, "highest_plasma_frequency_eV": 2.62, "resistivity_times_mean_free_path_along_best_axis_1e-16_ohm_m2": 14.5, "resistivity_times_mean_free_path_along_worst_axis_1e-16_ohm_m2": 28.3}, "ground_state": {"method": "r²SCAN", "program": "dft", "energy_above_hull_meV_per_atom": 119, "magnetic_order": "antiferromagnetic"}, "notes_on_the_results": {"notes": ["The plasma frequency is 2.62 eV at 16° from c, 2.02 at 16° from the normal to the bc plane and 1.75 along b, with a root mean square of 2.16. On their own k-mesh, these sums have 0.80 states per eV and atom at the Fermi level.", "The resistivity times λ is 14.5 × 10⁻¹⁶ Ω m² at 15° from c, 21.9 at 15° from the normal to the bc plane and 28.3 along b, with a harmonic mean of 20.0."]}, "run_times": {"this_property": ["r²SCAN single point with band energies, 6 runs (12 atoms, 576 k-points, spin-polarised): from 22 s (bands at 148 k-points) to 62 s (bands at 320 k-points) on 16 vCPUs, summing to 3.6 min.", "BoltzTraP2, band interpolation and Boltzmann transport, 3 runs (12 atoms, 18 bands): from 7 s (148 irreducible k-points) to 8 s (1,009 irreducible k-points) on 4 vCPUs (AMD EPYC), summing to 22 s.", "Together these used 59 vCPU-minutes."]}}